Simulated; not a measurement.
{"material": "amorphous SiO₂/largely crystalline HfO₂ with an oxide layer of 75% Zr and 25% Pb", "family": "dipole layers between amorphous silica and largely crystalline hafnia", "design": {"dopant": "Zr", "codopant": "Pb", "share": 25}, "added_cations_1e14_per_cm2": {"Pb": 1.81, "Zr": 5.44}, "method": "Learned potentials made this structure. NEP89 quenched the two films, and PET-MAD relaxed them, and then, with every mass set to 25 u, melted the middle of the stack at 5000 K, held it at 3200 K for 4.5 ps, cooled it to 1400 K in 9 ps and then to 100 K, and relaxed it. r²SCAN at 500 eV (PAW, Γ point, dipole correction) then relaxed it for up to 12 steps, towards 0.12 eV/Å. Atoms tagged 0 stayed where the potentials put them, and those tagged 2 moved as one body. The undoped stacks' and crystalline oxides' values were calculated beforehand in the DFT code, with the same PAW files. A threshold shift is the vacuum step of a blank, which is the same stack with a layer of HfO₂, less this stack's.", "check_against_measurements": "This method missed its check: for six elements, differences between mean shifts were 0.32 V off, where 0.25 was allowed and predicting no change gives 0.44. That supports a large change's direction, and not its size. The other quantities are unchecked. No measured shift was compared for Pb. No measured shift was compared for Zr.", "limits": "There is no silicon channel, gate metal or fixed charge, and the layer was put at the interface by hand. The potentials have no explicit long-range electrostatics. PET-MAD's energies favour large dipoles more than r²SCAN's do, so it probably exaggerates differences between layers. The slab's free faces can set its gap. The melt's height is fixed by an assumed volume for each oxide, which the added thickness mostly repeats.", "note": "This is one small glass. Its step scatters from glass to glass by 0.6 to 1.2 V, depending on the layer, so only the mean of many is a prediction. A state's shares are as the DFT code divides it among the atoms, and another division would give other shares.", "zero_of_the_shifts": "The blank only adds HfO₂ to HfO₂, which should shift nothing, yet its vacuum step lies 0.26 ± 0.05 V from that of the stack with no layer, for an unknown cause. So the zero of these shifts is unsure by about that much, and those from the blank were mostly more negative than the measured ones. This layer's mean shift is negative from the blank and positive from the stack with no layer, so the calculation doesn't show which way it moves a threshold.", "threshold_shift_of_all_cells_V": {"mean": -0.246, "standard_error": 0.059, "cells": 128, "mean_from_the_stack_with_no_layer": 0.019}, "r2SCAN": {"vacuum_step_hafnia_less_silica_eV": -1.879, "slab_gap_eV": 3.795, "highest_filled_state_shares": {"O": 0.92, "Si": 0.0, "Hf": 0.03, "Zr": 0.01, "Pb": 0.04}, "lowest_empty_state_shares": {"O": 0.43, "Si": 0.01, "Hf": 0.11, "Zr": 0.17, "Pb": 0.29}, "threshold_shift_V": -0.065, "largest_force_left_eV_per_angstrom": 0.094, "dopants": {"Pb": {"effective_coordination_number": 3.18, "oxygen_bond_angstrom": 2.345, "share_of_its_oxygens_on_Si": 0.2, "share_of_its_oxygens_on_Hf": 0.8}, "Zr": {"effective_coordination_number": 5.12, "oxygen_bond_angstrom": 2.069, "share_of_its_oxygens_on_Si": 0.38, "share_of_its_oxygens_on_Hf": 0.58}}, "Si_O_Si_bridges": 43, "oxygens_on_one_Si": 10, "O_O_bonds": 0}, "structure_from_the_learned_potentials": {"cell_angstrom": [10.5, 10.5, 30.0], "elements": "O O O O O Si Si O Si Si Si Si O O O O O O Si O O O Si O Si Si O Si Si O O O O O O Si O O O O Si O O O O Si Si Si O O O Si Si Si O O O O O O O Si O O O Si O O Si Si O O Hf Hf O Hf Hf O Hf O O O O O Hf O O O O Hf O O Hf Hf Hf Hf Hf O Hf O O Hf Hf O O O O O O O O Hf O O Hf O Hf O O O O O Hf O O Hf O O O O O Hf O O O O Hf O Hf O O O Hf O Zr Pb O O O Zr O Zr Zr O O O Zr O Pb O O O O O O Zr", "tags": "1110001010101101001111000100110001011100111010110101001111011100011100002121211222111211111221211111222121112222222222212111111221222111211212221111111111111111111111", "positions_angstrom": [[3.618, 0.838, 14.38], [1.393, 7.754, 10.293], [8.721, 8.16, 12.628], [3.056, 2.138, 5.621], [9.836, 2.84, 7.914], [6.588, 8.017, 8.87], [8.873, 6.667, 12.046], [6.633, 6.939, 7.666], [2.814, 8.226, 9.669], [5.746, 5.693, 7.178], [5.715, 3.332, 11.672], [9.728, 3.36, 6.359], [10.259, 8.234, 8.496], [6.297, 1.28, 14.411], [7.892, 8.933, 8.716], [3.733, 8.322, 10.972], [4.562, 0.267, 6.788], [6.863, 2.815, 7.854], [6.007, 6.344, 11.606], [8.353, 0.332, 12.515], [7.181, 3.114, 12.276], [6.332, 7.248, 10.284], [1.737, 2.535, 6.455], [1.404, 1.349, 7.531], [3.181, 6.99, 7.034], [0.148, 7.041, 9.541], [0.522, 5.616, 8.863], [4.098, 9.515, 7.655], [9.368, 9.618, 12.312], [2.616, 6.21, 12.227], [2.936, 9.624, 8.806], [5.341, 8.984, 8.544], [10.031, 4.957, 6.484], [1.634, 1.103, 12.263], [1.696, 6.51, 6.633], [1.1, 2.402, 11.474], [1.218, 4.451, 13.885], [3.676, 4.771, 13.978], [3.284, 7.019, 8.668], [5.412, 4.876, 8.54], [3.546, 7.543, 12.384], [0.651, 1.918, 9.982], [5.293, 4.902, 11.439], [1.871, 3.975, 7.223], [4.708, 2.602, 12.746], [6.883, 3.196, 6.259], [10.213, 4.22, 13.355], [3.968, 4.47, 15.528], [3.531, 8.483, 6.532], [9.201, 3.635, 14.456], [0.426, 2.668, 5.499], [2.468, 4.734, 12.881], [5.512, 3.273, 8.654], [0.095, 1.511, 8.486], [9.395, 6.748, 10.515], [7.434, 6.001, 12.246], [2.217, 3.636, 11.668], [7.557, 2.809, 16.528], [6.562, 4.777, 6.13], [2.911, 8.584, 13.416], [9.73, 9.618, 10.705], [9.348, 9.436, 9.124], [9.449, 0.382, 8.388], [4.343, 6.039, 6.454], [8.344, 2.953, 5.651], [4.815, 1.886, 14.215], [5.524, 2.726, 10.17], [5.1, 7.146, 12.708], [0.892, 5.282, 7.324], [4.426, 1.811, 6.412], [4.299, 2.592, 7.835], [5.72, 2.302, 5.564], [7.359, 1.831, 24.071], [7.093, 2.067, 20.633], [2.106, 0.687, 24.49], [0.544, 8.341, 20.234], [3.858, 1.838, 24.071], [3.236, 0.635, 17.883], [9.097, 6.666, 17.69], [2.103, 5.941, 24.498], [0.356, 3.091, 22.492], [9.106, 8.38, 24.44], [6.06, 6.961, 20.449], [1.353, 4.084, 18.624], [9.496, 0.458, 19.204], [5.611, 0.687, 24.494], [7.01, 8.546, 18.105], [2.038, 4.299, 20.964], [9.188, 9.436, 20.749], [3.609, 0.304, 19.908], [9.208, 1.815, 20.751], [0.353, 5.616, 22.684], [3.854, 7.091, 24.068], [3.1, 9.198, 17.013], [9.106, 9.748, 22.962], [3.875, 3.624, 20.277], [7.239, 8.673, 20.098], [5.724, 4.31, 20.941], [7.366, 5.384, 20.092], [7.227, 3.383, 19.195], [9.104, 5.939, 24.501], [0.355, 1.834, 24.071], [5.607, 9.752, 22.966], [10.194, 2.262, 18.525], [5.606, 5.943, 24.498], [2.153, 9.726, 20.882], [5.232, 5.305, 16.132], [8.881, 0.105, 17.328], [7.358, 0.366, 22.673], [5.605, 3.129, 24.446], [9.107, 3.126, 24.454], [2.105, 9.754, 22.962], [2.103, 8.382, 24.434], [0.355, 8.342, 22.481], [7.356, 7.088, 24.07], [0.355, 0.369, 22.676], [9.106, 4.498, 22.979], [7.365, 3.088, 22.492], [5.602, 8.383, 24.44], [3.829, 8.887, 18.946], [3.857, 8.343, 22.482], [9.306, 1.1, 15.072], [0.264, 3.29, 20.297], [2.14, 7.119, 20.317], [1.062, 2.285, 16.243], [2.395, 2.604, 17.635], [7.385, 0.344, 19.556], [7.361, 8.338, 22.484], [3.855, 5.615, 22.685], [0.322, 6.931, 18.661], [3.859, 0.369, 22.678], [5.606, 4.503, 22.976], [2.108, 3.128, 24.446], [2.58, 7.309, 17.03], [8.562, 7.048, 19.775], [5.068, 1.691, 20.433], [0.354, 7.09, 24.068], [9.642, 4.919, 16.977], [4.115, 7.592, 20.469], [9.105, 0.682, 24.492], [0.512, 9.697, 18.797], [7.358, 5.615, 22.684], [2.103, 4.501, 22.975], [3.858, 3.091, 22.489], [8.049, 1.904, 13.657], [6.264, 7.471, 15.97], [1.528, 9.863, 15.746], [9.186, 4.53, 20.787], [4.623, 2.936, 15.51], [2.046, 10.315, 13.73], [10.244, 3.027, 12.212], [2.177, 5.959, 18.396], [9.994, 9.837, 15.8], [4.808, 9.078, 16.142], [0.005, 9.692, 13.513], [2.777, 4.479, 16.609], [9.676, 2.959, 16.511], [7.197, 5.628, 18.048], [6.534, 0.202, 17.291], [4.423, 3.226, 18.297], [9.258, 8.01, 16.214], [3.925, 5.659, 19.44], [2.412, 2.03, 19.836], [9.865, 5.698, 12.832], [5.386, 9.467, 20.838], [6.217, 3.885, 17.406]]}, "structure_after_r2SCAN": {"cell_angstrom": [10.5, 10.5, 30.0], "elements": "O O O O O Si Si O Si Si Si Si O O O O O O Si O O O Si O Si Si O Si Si O O O O O O Si O O O O Si O O O O Si Si Si O O O Si Si Si O O O O O O O Si O O O Si O O Si Si O O Hf Hf O Hf Hf O Hf O O O O O Hf O O O O Hf O O Hf Hf Hf Hf Hf O Hf O O Hf Hf O O O O O O O O Hf O O Hf O Hf O O O O O Hf O O Hf O O O O O Hf O O O O Hf O Hf O O O Hf O Zr Pb O O O Zr O Zr Zr O O O Zr O Pb O O O O O O Zr", "tags": "1110001010101101001111000100110001011100111010110101001111011100011100002121211222111211111221211111222121112222222222212111111221222111211212221111111111111111111111", "positions_angstrom": [[3.69, 0.649, 14.256], [1.4, 7.773, 10.284], [8.556, 8.257, 12.537], [3.056, 2.138, 5.621], [9.836, 2.84, 7.914], [6.588, 8.017, 8.87], [8.868, 6.752, 12.047], [6.633, 6.939, 7.666], [2.823, 8.23, 9.66], [5.746, 5.693, 7.178], [5.786, 3.275, 11.656], [9.728, 3.36, 6.359], [10.261, 8.224, 8.477], [6.32, 1.07, 14.317], [7.892, 8.933, 8.716], [3.776, 8.371, 10.936], [4.562, 0.267, 6.788], [6.863, 2.815, 7.854], [6.047, 6.301, 11.577], [8.425, 0.444, 12.504], [7.215, 3.12, 12.355], [6.344, 7.224, 10.272], [1.737, 2.535, 6.455], [1.404, 1.349, 7.531], [3.181, 6.99, 7.034], [0.158, 7.047, 9.536], [0.522, 5.616, 8.863], [4.098, 9.515, 7.655], [9.332, 9.669, 12.247], [2.724, 6.214, 12.052], [2.936, 9.624, 8.806], [5.341, 8.984, 8.544], [10.031, 4.957, 6.484], [1.541, 1.257, 12.294], [1.696, 6.51, 6.633], [1.142, 2.512, 11.364], [1.34, 4.525, 13.68], [3.824, 4.702, 13.731], [3.284, 7.019, 8.668], [5.412, 4.876, 8.54], [3.593, 7.557, 12.322], [0.705, 1.885, 9.94], [5.355, 4.852, 11.425], [1.871, 3.975, 7.223], [4.753, 2.448, 12.627], [6.883, 3.196, 6.259], [10.315, 4.368, 13.174], [4.109, 4.392, 15.269], [3.531, 8.483, 6.532], [9.396, 3.63, 14.25], [0.426, 2.668, 5.499], [2.592, 4.73, 12.673], [5.512, 3.273, 8.654], [0.095, 1.511, 8.486], [9.414, 6.764, 10.525], [7.468, 5.995, 12.251], [2.375, 3.632, 11.474], [7.717, 2.739, 15.977], [6.562, 4.777, 6.13], [2.914, 8.545, 13.366], [9.742, 9.624, 10.666], [9.352, 9.431, 9.095], [9.449, 0.382, 8.388], [4.343, 6.039, 6.454], [8.344, 2.953, 5.651], [4.868, 1.702, 14.068], [5.611, 2.696, 10.15], [5.144, 7.133, 12.682], [0.892, 5.282, 7.324], [4.426, 1.811, 6.412], [4.299, 2.592, 7.835], [5.72, 2.302, 5.564], [7.465, 1.673, 23.693], [7.185, 1.894, 20.28], [2.212, 0.53, 24.112], [0.657, 8.235, 19.847], [3.964, 1.68, 23.693], [3.46, 0.464, 17.494], [9.116, 6.609, 17.383], [2.209, 5.784, 24.12], [0.461, 2.933, 22.114], [9.212, 8.223, 24.062], [6.145, 6.785, 20.103], [1.455, 3.876, 18.23], [9.533, 0.302, 18.841], [5.716, 0.53, 24.116], [7.235, 8.3, 17.787], [2.122, 4.126, 20.584], [9.312, 9.274, 20.382], [3.752, 0.132, 19.528], [9.315, 1.643, 20.401], [0.459, 5.459, 22.306], [3.959, 6.934, 23.69], [3.272, 9.011, 16.615], [9.212, 9.591, 22.584], [3.988, 3.484, 19.918], [7.344, 8.487, 19.765], [5.847, 4.128, 20.563], [7.472, 5.215, 19.741], [7.379, 3.165, 18.801], [9.209, 5.782, 24.123], [0.461, 1.676, 23.693], [5.713, 9.594, 22.588], [10.253, 2.088, 18.154], [5.711, 5.786, 24.12], [2.251, 9.598, 20.484], [5.442, 5.166, 15.783], [8.835, -0.058, 17.01], [7.464, 0.208, 22.295], [5.711, 2.972, 24.068], [9.212, 2.968, 24.076], [2.211, 9.597, 22.584], [2.208, 8.225, 24.056], [0.461, 8.185, 22.103], [7.462, 6.93, 23.692], [0.461, 0.212, 22.298], [9.211, 4.34, 22.601], [7.471, 2.931, 22.114], [5.708, 8.226, 24.062], [3.956, 8.722, 18.555], [3.962, 8.185, 22.104], [9.588, 1.092, 14.915], [0.358, 3.118, 19.922], [2.227, 6.985, 19.949], [1.323, 2.253, 15.87], [2.669, 2.459, 17.267], [7.456, 0.152, 19.265], [7.466, 8.18, 22.106], [3.961, 5.458, 22.307], [0.384, 6.846, 18.309], [3.965, 0.212, 22.3], [5.712, 4.346, 22.598], [2.213, 2.971, 24.068], [2.653, 7.173, 16.696], [8.661, 6.861, 19.505], [5.177, 1.538, 20.081], [0.46, 6.932, 23.69], [9.752, 4.871, 16.723], [4.207, 7.414, 20.088], [9.21, 0.525, 24.114], [0.557, 9.575, 18.363], [7.464, 5.458, 22.306], [2.209, 4.344, 22.597], [3.963, 2.933, 22.111], [8.078, 1.943, 13.786], [6.425, 7.243, 15.254], [1.61, 9.778, 15.549], [9.301, 4.354, 20.418], [4.634, 2.802, 15.319], [2.029, 10.318, 13.581], [10.337, 3.374, 11.877], [2.205, 5.809, 18.047], [10.089, 9.713, 15.608], [5.002, 8.8, 15.767], [0.028, 9.582, 13.377], [2.935, 4.447, 16.349], [9.973, 2.92, 16.235], [7.297, 5.461, 17.731], [6.529, -0.107, 16.98], [4.609, 3.103, 17.961], [9.314, 7.894, 15.864], [3.98, 5.496, 19.088], [2.579, 1.876, 19.41], [9.902, 5.908, 12.924], [5.468, 9.305, 20.457], [6.409, 3.709, 17.049]]}, "run_times": ["melt and quench of 2 cells with the learned potential PET-MAD, 64 runs (166 atoms): 2,293 to 5,320 s each on 4 vCPUs (AMD EPYC, Intel Xeon).", "r²SCAN relaxation, 128 runs (166 atoms): 128 to 1,080 s each on 16 vCPUs (AMD EPYC, Intel Xeon).", "HSE06 single point, 4 runs (166 atoms): 468 to 737 s each on 16 vCPUs (AMD EPYC, Intel Xeon)."]}